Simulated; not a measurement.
{"formula": "SrSiF", "space_group": "R-3m", "property": "electric field gradients and quadrupole couplings", "method": {"name": "r²SCAN", "program": "dft", "known_error": "In our tests on 74 crystals, 83 quadrupole couplings of various elements lay typically 10% from the measured ones, and within 25% four times in five, though small ones can be far off."}, "notes": ["The gradients are for atoms at rest. Vzz is the tensor's principal value of largest size. A coupling is the size of eQVzz/h, for the isotope's tabulated quadrupole moment Q (Stone, IAEA, INDC(NDS)-0833, 2021)."], "values": {"sites": {"Sr": {"Vzz_1e21_V_per_m2": 0.61, "asymmetry": 0.0, "Vzz_axis": "along c (towards a neighbouring F)", "isotope": "87Sr", "quadrupole_coupling_size_MHz": 4.51, "highest_NQR_line_MHz": 0.751}, "Si": {"Vzz_1e21_V_per_m2": -3.29, "asymmetry": 0.0}, "F": {"Vzz_1e21_V_per_m2": -0.38, "asymmetry": 0.0}}}, "structure": {"cell": {"a": 3.997, "c": 26.11}, "sites": [["Sr", "6c", 0, 0, 0.1009], ["Si", "6c", 0, 0, 0.3498], ["F", "6c", 0, 0, 0.1975]], "relaxed_in": "r²SCAN", "starting_structure": "a calculated one from the Alexandria database"}, "ground_state": {"method": "r²SCAN", "program": "dft", "energy_above_hull_meV_per_atom": 42, "magnetic_order": "none"}, "notes_on_the_results": {"notes": ["The remaining notes are on the crystal's structure and ground state.", "At its size, the gap in r²SCAN is typically 20 to 40% too narrow, by our tests, and can be under half the real one."]}, "run_times": {"this_property": ["r²SCAN single point with electric field gradients (6 atoms, 392 k-points): 6 s on 4 vCPUs (AMD EPYC)."]}}